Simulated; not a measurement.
{"formula": "Zr3MnFe8", "space_group": "R3m", "property": "relaxed structure and formation energy", "method": {"name": "r²SCAN", "program": "dft", "known_error": "On magnetic metals in our tests, it missed measured formation enthalpies by 0.08 eV per atom and volumes by 2% on average. Its competing phases and elements may have used any of our builds. Put on one zero, their energies agreed within 0.13 meV per atom in nine of ten, but about one magnetic run in fifty ended in another state."}, "notes": ["A learned potential took the relaxation's first steps, and DFT finished it. No distortion of lower symmetry was looked for, except any that an order of spins or orbitals brings, so the crystal may be unstable against one.", "The hull is built from a list of measured and predicted phases of these elements, in the same method. Most of those were relaxed by a learned potential and then loosely by DFT, which in a few left the potential's cell as it was.", "In our tests the cohesive energies of 22 transition metals missed by 0.4 eV per atom on average, and a compound carries its elements' errors in proportion.", "The states at the Fermi level are averaged over about 0.1 eV.", "A label such as Zr1 counts that element's sites, in the structure's order.", "The formation energy is relative to ω-Zr (lower in r²SCAN than its usual form), antiferromagnetic δ-Mn (lower in r²SCAN than its usual form) and ferromagnetic bcc Fe.", "Our list of phases has no other structure of this formula, so none was compared.", "r²SCAN puts the magnetic metals Cr, Fe and Co too low in energy beside many of their compounds, so one that has been made can seem unstable, most of all where that element is among its competing phases. In our tests, the formation energies of CoSb, Co₂P, Zr₂Co, HfCo₂, FeGe, FeSi and Cr₃Si lay about 0.1 to 0.2 eV per atom above measured ones, but those of Pt's alloys with Cr or Fe (CrPt₃, FePt, FePt₃ and Fe₃Pt) lay about as far below.", "r²SCAN can give a metal moments that are too large, or that the real one lacks, and can choose the wrong order."], "structure": {"cell": {"a": 4.955, "c": 24.301}, "sites": [["Zr", "3a", 0, 0, 0], ["Zr", "3a", 0, 0, 0.1284], ["Zr", "3a", 0, 0, 0.5081], ["Mn", "3a", 0, 0, 0.6291], ["Fe", "3a", 0, 0, 0.3156], ["Fe", "3a", 0, 0, 0.8159], ["Fe", "9b", 0.1675, 0.8325, 0.3983], ["Fe", "9b", 0.1672, 0.8328, 0.9]], "relaxed_in": "r²SCAN", "before_relaxation": {"source": "a calculated one, made by putting other elements into a structure from the Materials Project or the Crystallography Open Database and relaxing it with the learned potential PET-OMat", "space_group": "R3m", "cell": {"a": 4.895, "c": 23.984}, "sites": [["Zr", "3a", 0, 0, 0], ["Zr", "3a", 0, 0, 0.1286], ["Zr", "3a", 0, 0, 0.5107], ["Mn", "3a", 0, 0, 0.6311], ["Fe", "3a", 0, 0, 0.3165], ["Fe", "3a", 0, 0, 0.817], ["Fe", "9b", 0.1674, 0.8326, 0.3993], ["Fe", "9b", 0.1675, 0.8325, 0.9013]]}}, "values": {"formation_energy_eV_per_atom": -0.174, "energy_above_hull_meV_per_atom": 0, "cohesive_energy_eV_per_atom": 4.98, "band_gap_eV": 0.0, "states_at_fermi_level_per_eV_per_atom": 0.4, "unenhanced_sommerfeld_coefficient_mJ_per_K2_per_mol_of_atoms": 0.95, "density_g_per_cm3": 7.48, "volume_Å3_per_atom": 14.35, "magnetic_order": "ferrimagnetic", "kind_of_order_is_decided_in_this_method": true, "net_moment_μB_per_formula_unit": 18.86, "dimensions_of_bonding": 3, "is_polar": true, "nearest_neighbours_Å": {"Fe–Fe": 2.46, "Zr–Fe": 2.82, "Mn–Fe": 2.87}, "neighbours": {"Zr1": "12 Fe (3 at 2.82, 3 at 2.89 and 6 at 2.94 Å), 3 Mn at 3.00 Å and 1 Zr at 3.12 Å", "Zr2": "12 Fe (3 at 2.90 and 9 at 2.92 Å) and 4 Zr (3 at 3.07 and 1 at 3.12 Å)", "Zr3": "12 Fe (6 at 2.86, 3 at 2.93 and 3 at 3.03 Å), 1 Mn at 2.94 Å and 3 Zr at 3.07 Å", "Mn": "12 Fe (3 at 2.87 and 9 at 2.90 Å) and 4 Zr (1 at 2.94 and 3 at 3.00 Å)", "Fe1": "6 Fe (3 at 2.46 and 3 at 2.47 Å), 3 Zr at 2.89 Å and 3 Mn at 2.90 Å [icosahedron]", "Fe2": "6 Fe (3 at 2.49 and 3 at 2.50 Å) and 6 Zr (3 at 2.90 and 3 at 2.93 Å) [icosahedron]", "Fe3": "6 Fe (2 at 2.46, 1 at 2.47 and 3 at 2.49 Å), 1 Mn at 2.87 Å and 5 Zr (2 at 2.92, 2 at 2.94 and 1 at 3.03 Å) [icosahedron]", "Fe4": "6 Fe at 2.46 to 2.50 Å, 4 Zr (1 at 2.82, 2 at 2.86 and 1 at 2.92 Å) and 2 Mn at 2.90 Å [icosahedron]"}, "lowest_mixture_of_other_formulas": [{"formula": "ZrFe2", "space_group": "Fd-3m", "share_of_atoms": 0.583, "formation_energy_eV_per_atom": -0.199, "structure_is_from": "the Materials Project"}, {"formula": "ZrFe5", "space_group": "F-43m", "share_of_atoms": 0.333, "formation_energy_eV_per_atom": -0.113, "structure_is_by_analogy": true}, {"formula": "Mn", "share_of_atoms": 0.083}], "energy_above_that_mixture_meV_per_atom": -20}, "notes_on_the_results": {"notes": ["The relaxed crystal is itself among the listed phases, one from Alexandria."]}, "run_times": {"relaxation_and_ground_state": ["The learned potential PET-OMat, first guess at the structure, which DFT may not use (12 atoms): 9 s on 4 vCPUs (AMD EPYC).", "r²SCAN single point, 2 runs (12 atoms, spin-polarised): 61 s (256 k-points, light settings) and 67 s (64 k-points) on 4 vCPUs.", "r²SCAN relaxation, 2 runs (spin-polarised): 72 s (12 atoms, 256 k-points, 6 steps) and 1.9 min (24 atoms, 128 k-points, 5 steps) on 4 vCPUs (Intel Xeon 6975P-C).", "r²SCAN relaxation (24 atoms, 120 k-points, spin-polarised, 7 steps): 1.9 min on 16 vCPUs (AMD EPYC).", "r²SCAN single point, 34 runs (spin-polarised): from 14 s (12 atoms, 256 k-points, light settings) to 4.9 min (24 atoms, 128 k-points, light settings) on 4 vCPUs, summing to 40 min.", "r²SCAN single point with band energies (12 atoms, 500 k-points, bands at 150 k-points, spin-polarised): 2.5 min on 4 vCPUs (Intel Xeon).", "Together these used 3.7 vCPU-hours."]}}